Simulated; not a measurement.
{"formula": "HgZrF6", "space_group": "Fm-3m", "property": "spin–orbit splittings at the band edges", "method": {"name": "r²SCAN with spin–orbit coupling", "program": "dft", "known_error": "In our tests on 11 semiconductors with no atom heavier than tellurium, r²SCAN's split-off energies were typically 5% under the measured ones (in Carrier and Wei, arXiv:cond-mat/0403409), while its gaps are usually too narrow, and its spin splittings have had only one test against measurement (Sakano et al., arXiv:1205.3005)."}, "notes": ["The bands, and so the gap, were made self-consistent with spin–orbit coupling, with no atom moved.", "The crystal has an inversion, which with time reversal keeps every level twofold, so no band's spins are split.", "The remaining notes are on the crystal's structure and ground state.", "The gap of a halide in r²SCAN is typically 25 to 35% too narrow, by our tests.", "With spin–orbit coupling a gap in r²SCAN is usually too narrow, so it needn't be nearer the real one than the gap without."], "values": {"r²SCAN_gap_without_the_coupling_eV": 4.54, "r²SCAN_gap_with_the_coupling_eV": 4.39, "valence_top_at": "L", "conduction_bottom_at": "X", "valence_spin_splitting_meV": 0, "valence_spin_splitting_coefficient_α_eV_Å": 0, "conduction_spin_splitting_meV": 0, "conduction_spin_splitting_coefficient_α_eV_Å": 0}, "structure": {"cell": {"a": 8.607}, "sites": [["Hg", "4a", 0, 0, 0], ["Zr", "4b", 0.5, 0.5, 0.5], ["F", "24e", 0.2662, 0, 0]], "relaxed_in": "r²SCAN", "starting_structure": "a calculated one from the Open Quantum Materials Database"}, "ground_state": {"method": "r²SCAN", "program": "dft", "energy_above_hull_meV_per_atom": 68, "magnetic_order": "none"}, "notes_on_the_results": {"notes": ["Without the coupling, neither edge is a threefold level that lies clear of the other bands, so no split-off energy is given."]}, "run_times": {"this_property": ["r²SCAN+SOC single point with band energies (8 atoms, 4×4×4 k-mesh, with a search for the band edges over many further k-points): 3 s on 16 vCPUs (AMD EPYC)."]}}